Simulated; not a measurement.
{"formula": "RuZnSi4", "space_group": "I4/mcm", "property": "optical response and colour of a metal", "method": {"name": "r²SCAN", "program": "dft", "known_error": "In our tests on 21 metals, its reflectance near 633 nm missed the measured one by 4 percentage points in the median, but by 19 to 28 in copper, TiN and AuAl₂, and in an earlier test by 38 in VN."}, "notes": ["The spectrum is that of independent particles, without local fields or spin–orbit coupling. The free electrons' damping isn't calculated, but taken as 0.1 eV. The transitions between bands are smeared by 0.1 eV, and their lifetimes, which would smooth peaks and dips, are left out.", "A reflectance is a flat surface's at normal incidence, and the colour is that of its mirror reflection in daylight. They and ε are means over polarisations. The film is free-standing and has that mean ε, and the sunlight is AM1.5G. The sphere is far smaller than the wavelength, and a value for a range is a mean over photon energy. The dip is the lowest clear local minimum from 390 to 750 nm, and its place is only rough.", "The lowest plasmon is taken as the first energy at which ε₁ rises through zero with an ε₂ under 2, or under 5 if that zero is sharp. The strongest peak of energy loss can lie far higher. Over 8 eV ε₁ often grazes zero, so the plasmon can be many eV wide, and another zero could have counted. Its energy hasn't been tested against measurement."], "values": {"unscreened_plasma_energy_of_free_electrons_eV": 2.1, "least_unscreened_plasma_energy_over_polarisations_eV": 1.48, "polarisation_of_plasmon_and_onset": "along c", "lowest_plasmon_eV": 19.81, "interband_onset_eV": null, "reflectance_percent": {"450 nm": 51, "550 nm": 57, "633 nm": 56, "650 nm": 55}, "permittivity_at_633_nm": {"ε1": 25, "ε2": 25}, "dip_in_reflectance": {"wavelength_nm": 460, "reflectance_percent": 51}, "interband_ε2": {"0.5 eV": 8.8, "0.75 eV": 5.6, "1 eV": 6.7, "1.25 eV": 13, "1.5 eV": 21, "2 eV": 26, "3 eV": 24, "5 eV": 19}, "colour_CIELAB": {"L*": 80, "a*": -1, "b*": 4, "C*": 4}, "sunlight_absorbed_by_an_opaque_piece_percent": 48, "daylight_through_a_10_nm_film_percent": 14, "width_of_hyperbolic_range_eV": 0.0, "absorption_of_a_small_sphere_in_water_um2_per_um3": {"400 to 700 nm": 6.5, "700 to 1350 nm": 1.1}, "mean_interband_ε2_from_800_to_2500_nm": 10}, "structure": {"cell": {"a": 5.959, "c": 9.765}, "sites": [["Ru", "4a", 0, 0, 0.25], ["Zn", "4c", 0, 0, 0], ["Si", "16l", 0.1429, 0.6429, 0.139]], "relaxed_in": "r²SCAN", "starting_structure": "a calculated one from the Alexandria database"}, "ground_state": {"method": "r²SCAN", "program": "dft", "energy_above_hull_meV_per_atom": 135, "magnetic_order": "none"}, "notes_on_the_results": {"notes": ["The free electrons' plasma energy is 2.10 eV (1.5 across c and 3.0 along c). The plasmon is given for light polarised along c, where the crystal conducts best. That polarisation's ε₁ first rises through zero at 0.49 eV, but with an ε₂ of 23 that is too damped to count as a plasmon. The lowest zero that is sharp, or has little loss, is the plasmon at 19.81 eV.", "Up to 8 eV, the mean ε₂ of the transitions between bands has a local peak of 31 at 2.2 eV. For light polarised along c, the ε₂ of the transitions between bands is already over 1 at 0.3 eV, the lowest energy that is looked at, so no onset is given. A clear window, in which it stays under 1 just above the plasmon, is looked for only where the plasmon lies under 5 eV.", "At 633 nm, depending on the polarisation, it reflects 53% across c and 61% along c, a contrast of 8 points.", "The absorption of a small sphere of it in water has no strong, clear peak between 0.5 and 5 eV, but rises to 29 μm² per μm³ by 5 eV. The sphere's plasmon needs ε₁ near −3.5 and a small ε₂.", "From 3.05 eV to 4.40 eV, ε₁ is negative for one polarisation and positive for another, and that is the widest of several such stretches. But to count as hyperbolic it has to be larger in size than ε₂ in both, and no such range is 0.05 eV wide. Within that stretch it comes nearest at 3.28 eV, where ε is 15 + 25i across c and −6.4 + 22i along c."]}, "run_times": {"this_property": ["r²SCAN single point with independent-particle optics (12 atoms, 400 k-points, 200-point k-mesh for the optics, 109 bands, k·p interpolation between the k-points): 79 s on 4 vCPUs (Intel Xeon)."]}}